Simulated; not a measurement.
{"formula": "LaNiRhAs2", "space_group": "P4/nmm", "property": "orbital make-up of the electronic states", "method": {"name": "r²SCAN, with Löwdin's projections of the states", "program": "our DFT code", "known_error": "In our tests on 61 crystals, our DFT code and VASP agreed within 0.05 eV on a centre and 1 point on a share nine times in ten, but another choice of orbitals often changes a share by 10 to 60% of itself, and typically moves a centre by 0.1 eV, or by 0.3 for an early metal's d and 0.7 for a metal's p."}, "notes": ["Our DFT code projects the states on free atoms' orbitals, made orthogonal by Löwdin's method, and our own script averages over energy, so counts and shares are approximate.", "A shell's centre is the mean energy of the middle 80% of its filled states, over all its element's atoms, and its marks are the means around their 10% and 90% points. Its count includes its share of the bonds, so a formally empty shell has one too.", "Energies are from the Fermi level, and states are counted down to −12 eV, or −17 for La 5d, As 4s and As 4p. A shell may have gaps between its marks, so its centre is a mean and needn't be a level. Weight in a distant band can pull a mark far out, and the centre too.", "Densities of states are of both spins, and are converged to about 5%, except beside narrow peaks and in dips. Those at the Fermi level are averaged over about 0.1 eV, so beside a steep edge they take in its tail.", "The rest of the states lies in shells that aren't named, such as most elements' outer s, or in no orbital, as between the atoms. Most metals' empty p shells aren't projected on, so their neighbours' counts and shares take in part of that weight.", "The d shell of La is wide enough to take in part of the neighbours' states, so its weight in the filled states and at the Fermi level can be too high.", "The f shell of La is empty in the free atom, so its count is mixed in from other states, and its weight in the filled states and at the Fermi level depends much on the projection."], "caution": "The crystal's structure or ground state is in some doubt; see the notes after the results.", "values": {"filled_shells": {"La 5d": {"electrons_per_atom": 2.2, "centre_eV": null, "lower_mark_eV": null, "upper_mark_eV": -0.6}, "La 4f": {"electrons_per_atom": 0.2, "centre_eV": -2.18, "lower_mark_eV": -5.2, "upper_mark_eV": -0.4}, "Ni 3d": {"electrons_per_atom": 8.8, "centre_eV": -2.43, "lower_mark_eV": -4.3, "upper_mark_eV": -1.3}, "Rh 4d": {"electrons_per_atom": 8.3, "centre_eV": -2.92, "lower_mark_eV": -5.1, "upper_mark_eV": -1.2}, "As 4s": {"electrons_per_atom": 1.5, "centre_eV": -11.85, "lower_mark_eV": -12.9, "upper_mark_eV": -6.8}, "As 4p": {"electrons_per_atom": 3.5, "centre_eV": -4.28, "lower_mark_eV": -6.2, "upper_mark_eV": -1.3}}, "states_at_the_fermi_level_per_eV_per_atom": 0.27, "mean_states_per_eV_per_atom_in_ranges_from_the_fermi_level": {"−1.5 to 0 eV": 0.52, "−0.3 to 0 eV": 0.32, "0 to 0.3 eV": 0.56, "0 to 1.5 eV": 0.45}, "shares_at_the_fermi_level_percent": {"Rh 4d": 38, "As 4p": 21, "La 5d": 17, "Ni 3d": 14, "La 4f": 3, "As 4s": 2, "the rest": 4}, "states_at_the_fermi_level_per_eV_per_atom_of_its_element": {"La 5d": 0.23, "La 4f": 0.046, "Ni 3d": 0.19, "Rh 4d": 0.53, "As 4s": 0.015, "As 4p": 0.15}}, "structure": {"origin_choice": 2, "cell": {"a": 4.265, "c": 9.704}, "sites": [["La", "2c", 0.25, 0.25, 0.2564], ["Ni", "2c", 0.25, 0.25, 0.6115], ["Rh", "2a", 0.75, 0.25, 0], ["As", "2b", 0.75, 0.25, 0.5], ["As", "2c", 0.25, 0.25, 0.8575]], "relaxed_in": "r²SCAN", "starting_structure": "a calculated one from the Open Quantum Materials Database"}, "ground_state": {"method": "r²SCAN", "program": "our DFT code", "energy_above_hull_meV_per_atom": 0, "magnetic_order": "antiferromagnetic", "kind_of_order_is_decided_in_this_method": false}, "notes_on_the_results": {"notes": ["Part of La 5d lies far down, among the s bands, which pull its lower mark down to −9.6 eV, and can pull its centre too, which comes out at −3.27 eV, so neither is given as a value.", "Within 1.5 eV of the Fermi level the density of states, per eV and atom and averaged over about 0.1 eV, is highest (0.98) at the lower end of that range. Within 1.5 eV of the Fermi level it is lowest (0.20) at +1.15 eV.", "The remaining notes are on the crystal's structure and ground state.", "The magnetic order is undecided, since the lowest states are too close to rank with confidence. DFT often gives a metal weak moments that the real one lacks, so this one's may not be real.", "In its magnetic order, a distortion strains the crystal by up to 0.3%, which is averaged out in the structure that is given."]}, "run_times": {"this_property": ["Our DFT code, r²SCAN single point with density of states (20 atoms, 6×6×6 k-mesh, 12×12×12 k-mesh for the density of states, spin-polarised): 14 min on 16 vCPUs (AMD EPYC)."]}}